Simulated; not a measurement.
{"formula": "SrCo2Si2", "space_group": "I4/mmm", "property": "phonon spectrum", "method": {"name": "harmonic phonons by finite displacements in r²SCAN", "program": "The DFT code for the forces and phonopy 4.13 for the interpolation, with our own scripts for the force constants and sums", "known_error": "In our tests on crystals that r²SCAN makes metals without moments, the entropy at 298 K was typically 2% from the measured one and at worst 13% too low (13 crystals), the highest optical frequency at Γ, without any longitudinal shift, typically 4% and at worst 14% (14), and the zone's boundary wasn't tested."}, "notes": ["The force constants are from frozen waves at 10 distinct wavevectors, on a superlattice that is at least 11 Å across.", "The electrons are smeared by 0.15 eV, which weakens any anomaly that comes from the Fermi surface.", "The sums over the modes are given whether or not the crystal survives to each temperature, and leave out anharmonicity, thermal expansion and the electrons' part.", "The k-points can move a metal's low modes far: in our tests a denser mesh raised one by half in one metal, and made a large imaginary one real in another.", "An instability that the Fermi surface causes between the calculated wavevectors could be missed, as could a weak one to a uniform strain.", "The Debye temperature is that of a Debye spectrum with the same mean frequency, and can lie far from the usual one, which rests on the sound waves.", "The dispersion's lines are in the reciprocal axes of the conventional cell, and run from Γ up to the wave that doubles the primitive cell. A point with * is interpolated, which is least sure for the lowest branches, and can make a real mode imaginary.", "Wavevectors q are in the reciprocal axes of the conventional cell."], "values": {"has_imaginary_modes": false, "highest_frequency_cm-1": 401, "optical_frequencies_at_gamma_cm-1": [154, 154, 166, 217, 217, 228, 334, 347, 390, 390, 401, 401], "frequencies_at_zone_boundary_cm-1": {"q = (0, 0, 1)": [85, 105, 105, 117, 117, 139, 212, 212, 229, 339, 349, 390, 390, 398, 398], "q = (1/2, 0, 1/2)": [93, 125, 129, 146, 163, 172, 175, 234, 237, 342, 344, 372, 381, 392, 396], "q = (1/2, 1/2, 0)": [131, 134, 142, 162, 178, 182, 186, 249, 249, 355, 358, 372, 374, 385, 395]}, "dispersion_cm-1": {"(ζ, 0, 0)": {"ζ = 0": [0, 0, 0, 154, 154, 166, 217, 217, 228, 334, 347, 390, 390, 401, 401], "ζ = 1/4*": [78, 85, 123, 149, 151, 153, 206, 221, 230, 323, 348, 389, 392, 393, 398], "ζ = 1/2": [90, 124, 125, 160, 164, 169, 174, 234, 237, 340, 346, 373, 381, 392, 396], "ζ = 3/4*": [41, 112, 122, 130, 158, 174, 198, 218, 223, 337, 347, 385, 391, 394, 394], "ζ = 1": [85, 105, 105, 117, 117, 139, 212, 212, 229, 339, 349, 390, 390, 398, 398]}, "(ζ, ζ, 0)": {"ζ = 0": [0, 0, 0, 154, 154, 166, 217, 217, 228, 334, 347, 390, 390, 401, 401], "ζ = 1/8*": [57, 60, 92, 148, 157, 160, 215, 223, 223, 325, 347, 390, 392, 398, 399], "ζ = 1/4": [103, 112, 127, 145, 157, 174, 205, 219, 235, 322, 349, 387, 392, 393, 393], "ζ = 3/8*": [123, 127, 132, 159, 174, 179, 196, 235, 246, 341, 354, 378, 381, 389, 393], "ζ = 1/2": [131, 134, 142, 162, 178, 182, 186, 249, 249, 355, 358, 372, 374, 385, 395]}, "(0, 0, ζ)": {"ζ = 0": [0, 0, 0, 154, 154, 166, 217, 217, 228, 334, 347, 390, 390, 401, 401], "ζ = 1/4*": [29, 30, 30, 152, 152, 163, 217, 217, 228, 334, 348, 390, 390, 400, 400], "ζ = 1/2": [55, 60, 60, 144, 144, 156, 215, 215, 229, 336, 349, 390, 390, 399, 399], "ζ = 3/4*": [75, 86, 86, 131, 131, 145, 213, 213, 229, 338, 349, 390, 390, 398, 398], "ζ = 1": [85, 105, 105, 117, 117, 139, 212, 212, 229, 339, 349, 390, 390, 398, 398]}}, "density_of_states": {"bin_width_cm-1": 25, "percent_of_modes": [0, 1, 2, 3, 8, 10, 12, 8, 6, 9, 0, 0, 1, 11, 4, 25, 0]}, "mean_frequency_cm-1": 247, "mean_frequency_by_element_cm-1": {"Sr": 133, "Co": 229, "Si": 321}, "debye_temperature_of_the_mean_frequency_K": 473, "widest_gap_cm-1": 71, "branch_groups": [{"branches": 9, "range_cm-1": [0, 249], "kinetic_energy_percent": {"Co": 51, "Sr": 33, "Si": 16}}, {"branches": 2, "range_cm-1": [320, 358], "kinetic_energy_percent": {"Si": 69, "Co": 31}}, {"branches": 4, "range_cm-1": [371, 401], "kinetic_energy_percent": {"Si": 79, "Co": 21}}], "zero_point_energy_meV_per_atom": 45.9, "vibrational_free_energy_meV_per_atom": {"50 K": 46, "100 K": 44, "200 K": 31, "298 K": 10, "600 K": -97, "1000 K": -297}, "vibrational_entropy_J_per_K_mol_atoms": {"50 K": 1.6, "100 K": 6.6, "200 K": 17.1, "298 K": 25.3, "600 K": 41.5, "1000 K": 53.9}, "isochoric_heat_capacity_J_per_K_mol_atoms": {"50 K": 3.9, "100 K": 11.0, "200 K": 18.9, "298 K": 21.8, "600 K": 24.1, "1000 K": 24.6}, "isochoric_specific_heat_at_298_K_J_per_g_K": 0.417, "mean_on_site_force_constant_N_per_m": {"Sr": 99, "Co": 212, "Si": 186}, "rms_displacement_along_one_axis_at_298_K_Å": {"Sr": 0.08, "Co": 0.071, "Si": 0.08}, "rms_displacement_along_one_axis_at_0_K_Å": {"Sr": 0.04, "Co": 0.039, "Si": 0.048}, "rms_displacement_by_axis_at_298_K_Å": {"Sr": {"c": 0.08, "perpendicular to c": 0.079}, "Co": {"c": 0.084, "perpendicular to c": 0.063}, "Si": {"c": 0.099, "perpendicular to c": 0.068}}}, "structure": {"cell": {"a": 3.906, "c": 10.832}, "sites": [["Sr", "2a", 0, 0, 0], ["Co", "4d", 0, 0.5, 0.25], ["Si", "4e", 0, 0, 0.3516]], "relaxed_in": "r²SCAN", "starting_structure": "a calculated one from the Materials Project"}, "ground_state": {"method": "r²SCAN", "program": "dft", "energy_above_hull_meV_per_atom": 0, "magnetic_order": "none"}, "notes_on_the_results": {"notes": ["The zone's boundary is listed only where a wave doubles the cell. The softest mode there has 64% of its kinetic energy on Co and 36% on Si, and moves the atoms mostly along c."]}, "run_times": {"this_property": ["r²SCAN single point (5 atoms, 2,048 k-points): 16 s on 4 vCPUs (AMD EPYC).", "r²SCAN single point, 35 runs: from 26 s (5 atoms, 2,048 k-points) to 1.8 min (20 atoms, 512 k-points) on 16 vCPUs, summing to 36 min.", "phonopy, phonon spectrum and thermal properties from given force constants (5 atoms): 1 s on 4 vCPUs (Intel Xeon).", "phonopy, phonon density of states from given force constants (5 atoms): 1 s on 4 vCPUs (Intel Xeon).", "phonopy, phonon dispersion from given force constants (5 atoms): 2 s on 4 vCPUs (Intel Xeon).", "Together these used 9.6 vCPU-hours."]}}